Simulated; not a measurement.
{"capacitor": "A film of polar (Pca2₁) Hf₀.₅Zr₀.₅O₂ (111), 6 cation planes thick, at the polar bulk's lattice, between Rh(111) electrodes, with 1/2 H added for each outermost cation at the top face", "model": "It's a periodic stack at 0 K, which starts as one domain with abrupt, coherent interfaces, though the search may move their outermost anions. One slab of the electrode joins the film's top to the next image's bottom, which shorts the capacitor. The cell's area is 45.3 Å², each plane has 4 of the film's cations, and the electrodes are strained onto it. The alloy is one ordered arrangement, with the same composition in every layer, so its gap can differ from a random alloy's. Unless a change is named, the film starts stoichiometric, with each face ending in a whole plane of O, one for each outermost cation. Its polar axis is at about 55° to its normal. Polarisation is counted from the cubic fluorite's, with every O kept between its two planes of cations.", "method": "Plane-wave PAW DFT in VASP 6.6.1 at 520 eV, with 4 irreducible k-points, Gaussian smearing of 0.15 eV and no spin. For each face the learned potential PET-MAD proposed structures, from a basin-hopping search of the registry and the outermost atoms' places, at one orientation of the electrode. Where it found several low ones, they were ranked by three DFT steps each, in a film of 4 cation planes whose middle was held as in the bulk. The whole stack's atoms and its third cell vector were then relaxed in r²SCAN+rVV10, with PET-MAD proposing the steps. Every other method is a single point on that structure. A barrier is the distance from the Fermi level to the film's band edge, extrapolated to its outermost cations along the straight line of the electrostatic potential at its middle's atoms, whose slope is the field. In a polar (001) fluorite that line is fitted with a tail from each face, which falls to 31% a plane, so its field is the one that the middle would have without the faces' distortions. r²SCAN+rVV10's edges are those of a crystal that repeats the film's middle, on a Γ-centred mesh and without spin–orbit coupling. Each other method's edges are those, moved by its difference from r²SCAN+rVV10 in the bulk. r²SCAN+rVV10, PBEsol, LDA and RPBE, whose gaps are too small, are each self-consistent in the whole stack, as is TASK, whose gap is wider. The values with HSE06's edges keep r²SCAN+rVV10's potential and Fermi level in the stack. The polarisation is the Berry phase of the crystal that repeats the middle, and the displacement field adds the electrons' response to the film's field, by PBEsol's optical permittivity. A layer's offset is null where it lacks a fifth or more of the bulk's anions. A contact is a pair within 1.2 times the sum of its covalent radii, and isn't a bond where anions lie between two metals.", "known_errors": "These ideal interfaces miss our marks against measured ones, which are rough, oxidised and full of defects. Our 52 barriers with HSE06's edges are a mean of 0.6 eV (28%) off, counting three that we couldn't calculate as wholly wrong, and their changes between electrodes 0.47 eV (94%), with 71% of signs right. In GaN the Fermi level always came out too near the valence band, by up to 1.2 eV. In our own tests, HSE06 in the whole stack differed from its edges alone by a mean of 0.15 eV, and by up to 0.7 (25%). An electrode twice as thick moved two stacks' barriers by up to 0.07 eV (3%), and Quantum ESPRESSO matched VASP's PBEsol barriers to a mean of 0.01 eV (under 1%). The barriers' changes on switching also miss our mark. Eight are a mean of 0.7 eV (130%) from measured ones, which is worse than guessing no change. SrRuO₃'s screening length on BaTiO₃ is 2.1 and 3.4 times two measured ones. An electrode twice as thick moved two stacks' changes by 0.05 eV (14 and 10%). The four built-in voltages that we checked against measurements were a mean of 1.3 V (about 190%) off, and two had the wrong sign. These energies have no measured values to be checked against. Faces of nearly the same energy can have very different barriers, and the search can miss a lower one. Between HfO₂, Hf₀.₅Zr₀.₅O₂ and ZrO₂ on one electrode, beyond the usual shift between those films, 30% of the barriers differed by over 0.25 eV (14% of their mean), and the worst by 2.5 eV, which can reverse the change on switching. So such a difference may come from the face that was found, and not from the film or electrode.", "numerical_checks": {"polarised_upwards": "The relaxation took 5 DFT points, and left a largest force of 0.011 eV/Å. A single point with spin ended with no moment over 0.05 µB. A finer k-mesh moves PBEsol's barriers by up to 0.010 eV (0.3% of its gap), and the voltage across the film from 0.089 to 0.070 V (by 21%).", "polarised_downwards": "The relaxation took 4 DFT points, and left a largest force of 0.026 eV/Å. A single point with spin ended with no moment over 0.05 µB. A finer k-mesh moves PBEsol's barriers by up to 0.009 eV (0.2% of its gap), and the voltage across the film from -0.023 to -0.016 V (by 30%)."}, "the_film's_bulk": {"lattice": "stress-free", "atoms_in_its_cell": 12, "that_cell's_r²SCAN+rVV10_edges_A": [5.245, 5.035, 5.057], "angles_deg": [90.0, 90.0, 90.0], "gaps_eV": {"r²SCAN+rVV10": 4.59, "PBEsol": 4.03, "LDA": 3.97, "RPBE": 4.14, "TASK": 5.33, "HSE06": 5.75}, "the_polar_phase's_r²SCAN+rVV10_polarisation_across_the_film_uC_per_cm2": 31.9, "its_PBEsol_optical_permittivity": 5.31}, "the_electrodes": {"crystal": "fcc Rh", "face": "Rh(111)", "r²SCAN+rVV10_bulk_a_b_c_A": [3.795, 3.795, 3.795], "principal_strains_to_fit_the_film_percent": [3.2, 0.5], "atomic_planes": 5, "atoms_in_its_first_plane": {"Rh": 7}}, "on_switching": {"about": "Each polarity has its own lowest interfaces, so these include any change in their bonding or registry, which a real electrode may not follow. The effective screening length is ε₀ times the barrier's change over the displacement field's, and is negative where that bonding outweighs the imperfect screening.", "the_bottom_electrode": {"electron_barrier_with_the_polarisation_pointing_away_less_towards_it_eV": {"r²SCAN+rVV10": -0.12, "PBEsol": -0.11, "LDA": -0.1, "RPBE": -0.11, "TASK": -0.13, "the_methods_agree_in_sign": "yes", "PBEsol_on_a_finer_k-mesh": -0.1}, "r²SCAN+rVV10_effective_screening_length_A": -0.017}, "the_top_electrode": {"electron_barrier_with_the_polarisation_pointing_away_less_towards_it_eV": {"r²SCAN+rVV10": 0.0, "PBEsol": 0.0, "LDA": 0.0, "RPBE": 0.0, "TASK": 0.01, "the_methods_agree_in_sign": "too close to tell", "PBEsol_on_a_finer_k-mesh": 0.02}, "r²SCAN+rVV10_effective_screening_length_A": 0.0}, "built-in_voltage_as_the_top's_electron_barrier_less_the_bottom's_interpolated_to_no_displacement_field_V": {"r²SCAN+rVV10": 0.03, "PBEsol": 0.03, "LDA": 0.03, "RPBE": 0.03, "TASK": 0.04, "the_methods_agree_in_sign": "too close to tell"}, "mean_of_the_two_electron_barriers_upwards_less_downwards_eV": {"r²SCAN+rVV10": -0.06, "PBEsol": -0.05, "LDA": -0.05, "RPBE": -0.06, "TASK": -0.07, "the_methods_agree_in_sign": "yes"}, "energy_polarised_upwards_less_downwards_J_per_m2": {"r²SCAN+rVV10": -0.19, "PBEsol": -0.2, "LDA": -0.24, "RPBE": -0.07, "the_methods_agree_in_sign": "yes", "PBEsol_on_a_finer_k-mesh": -0.2}, "r²SCAN+rVV10_voltage_on_the_top_electrode_that_would_make_both_equally_stable_to_first_order_V": 0.28}, "what_the_change_does": {"about": "These are against the same capacitor with no change. The changed face was searched afresh, so they include any change in its reconstruction or registry, which can outweigh a small change's own effect. The H comes from H₂ at 0 K, with no zero-point energy or correction of the molecule's binding.", "without_the_change": "It stays polar, with 105% of the bulk's polarisation across its middle.", "polarised_upwards": {"outcome": "It stays polar, with 106% of the bulk's polarisation across its middle.", "shift_of_the_top's_electron_barrier_eV": {"r²SCAN+rVV10": 0.01, "PBEsol": 0.01, "LDA": 0.0, "RPBE": 0.01, "TASK": 0.01, "the_methods_agree_in_sign": "too close to tell"}, "energy_of_the_change_eV_for_each_atom_added": {"r²SCAN+rVV10": -0.52, "PBEsol": -0.61, "LDA": -0.78, "RPBE": -0.2, "the_methods_agree_in_sign": "yes", "PBEsol_on_a_finer_k-mesh": -0.61}}, "polarised_downwards": {"outcome": "It stays polar, with 101% of the bulk's polarisation across its middle.", "shift_of_the_top's_electron_barrier_eV": {"r²SCAN+rVV10": 0.11, "PBEsol": 0.1, "LDA": 0.09, "RPBE": 0.1, "TASK": 0.12, "the_methods_agree_in_sign": "yes"}, "energy_of_the_change_eV_for_each_atom_added": {"r²SCAN+rVV10": -0.25, "PBEsol": -0.33, "LDA": -0.45, "RPBE": -0.1, "the_methods_agree_in_sign": "yes", "PBEsol_on_a_finer_k-mesh": -0.33}}}, "polarised_upwards": {"outcome": "It stays polar, with 106% of the bulk's polarisation across its middle.", "between_the_outermost_cation_planes_A": 14.74, "barriers_at_the_bottom_and_top_eV": {"HSE06's edges on r²SCAN+rVV10's line-up": {"for_electrons": [2.49, 2.59], "for_holes": [3.26, 3.16]}, "r²SCAN+rVV10": {"for_electrons": [2.07, 2.17], "for_holes": [2.53, 2.43]}, "PBEsol": {"for_electrons": [1.8, 1.88], "for_holes": [2.23, 2.14]}, "LDA": {"for_electrons": [1.75, 1.83], "for_holes": [2.23, 2.15]}, "RPBE": {"for_electrons": [1.86, 1.95], "for_holes": [2.28, 2.19]}, "TASK": {"for_electrons": [2.46, 2.57], "for_holes": [2.86, 2.76]}, "PBEsol_on_a_finer_k-mesh": {"for_electrons": [1.8, 1.87], "for_holes": [2.22, 2.15]}}, "upward_field_in_the_film_MV_per_cm": {"r²SCAN+rVV10": 0.7, "PBEsol": 0.6, "LDA": 0.5, "RPBE": 0.6, "TASK": 0.7}, "r²SCAN+rVV10_in_the_middle": {"upward_polarisation_of_its_structure_at_no_field_uC_per_cm2": 33.7, "upward_displacement_field_uC_per_cm2": 34.1, "strain_across_the_film_percent": 0.0}, "r²SCAN+rVV10_cation_planes_from_the_bottom": {"height_A": [0.0, 2.96, 5.91, 8.86, 11.81, 14.74], "cations'_offset_above_their_layer's_anions_A": [0.15, 0.18, 0.18, 0.18, 0.17, 0.23], "that_offset_in_the_bulk_A": [0.17, 0.17, 0.17, 0.17, 0.17, 0.17], "states_at_the_Fermi_level_per_eV_and_cation": [0.046, 0.0027, 0.00013, 0.00016, 0.0029, 0.053], "nearest_phase_of_each_layer": ["polar upwards", "polar upwards", "polar upwards", "polar upwards", "polar upwards", "polar upwards, but distorted"], "cations'_mean_Bader_charge_e": [2.59, 2.67, 2.67, 2.67, 2.67, 2.55]}, "r²SCAN+rVV10_interfaces": {"bottom": {"outermost_cations_to_the_electrode's_first_plane_A": 2.87, "that_plane's_buckling_A": 0.13, "outermost_non-metals'_heights_beyond_those_cations_A": {"O": [0.73, 0.74, 0.83, 0.98]}, "contacts_from_the_film_to_the_electrode": [{"pair": "O–Rh", "per_nm2": 11.0, "shortest_and_mean_A": [1.97, 2.18]}, {"pair": "Zr–Rh", "per_nm2": 17.7, "shortest_and_mean_A": [2.91, 3.45]}, {"pair": "Hf–Rh", "per_nm2": 15.5, "shortest_and_mean_A": [2.95, 3.39]}], "Bader_charge_of_the_electrode's_nearer_half_e_per_nm2": 0.97, "outermost_non-metals'_mean_Bader_charges_e": {"O": -1.22}, "search": "PET-MAD relaxed 192 structures, and DFT tried 3. In J/m² over the chosen one they had 0.00, 0.00, 0.14 in r²SCAN+rVV10, roughly, and 0.00, 0.00, 0.11 on PET-MAD."}, "top": {"outermost_cations_to_the_electrode's_first_plane_A": 2.77, "that_plane's_buckling_A": 0.17, "outermost_non-metals'_heights_beyond_those_cations_A": {"H": [1.7, 1.91], "O": [-0.35, 0.65, 0.75, 0.81]}, "contacts_from_the_film_to_the_electrode": [{"pair": "H–Rh", "per_nm2": 11.0, "shortest_and_mean_A": [1.69, 1.79]}, {"pair": "O–Rh", "per_nm2": 6.6, "shortest_and_mean_A": [2.03, 2.09]}, {"pair": "Zr–Rh", "per_nm2": 15.5, "shortest_and_mean_A": [2.88, 3.32]}, {"pair": "Hf–Rh", "per_nm2": 13.3, "shortest_and_mean_A": [2.92, 3.28]}], "Bader_charge_of_the_electrode's_nearer_half_e_per_nm2": -0.56, "outermost_non-metals'_mean_Bader_charges_e": {"H": -0.16, "O": -1.25}, "search": "PET-MAD relaxed 192 structures, and DFT tried 4. In J/m² over the chosen one they had 0.00, 0.03, 0.10, 0.08 in r²SCAN+rVV10, roughly, and 0.00, 0.01, 0.02, 0.02 on PET-MAD."}}, "r²SCAN+rVV10_structure": {"formula": "O48Hf12Zr12H2Rh35", "cell_A": [[-3.486, 6.227, 0.0], [-7.27, 0.0, 0.0], [-2.665, 0.923, 29.04]], "only_these_atoms_are_printed": "those from 0.7 Å inside the outermost cations' planes to 3.7 Å outside", "atoms_x_y_z_A": "Rh -7.74 4.75 -2.93; Rh -5.67 2.99 -2.93; Rh -3.67 1.22 -2.92; Rh -8.33 2.05 -2.86; Rh -3.12 3.89 -2.82; Rh -6.21 0.39 -2.82; Rh -5.18 5.61 -2.81; O -7.79 4.46 -0.98; O -1.08 1.62 -0.83; O -5.62 1.08 -0.74; O -3.27 4.20 -0.73; O -5.45 5.33 -0.37; Hf -3.52 6.19 -0.11; Zr -5.19 3.19 -0.07; Zr -7.33 6.21 -0.01; Hf -8.93 3.24 0.19; O -3.49 2.01 0.52; O -5.00 5.51 14.15; O -8.61 3.56 14.39; Hf -6.71 4.28 14.55; Zr -3.22 4.27 14.76; Zr -1.05 1.30 14.81; Hf -4.87 1.40 14.82; O -6.50 0.14 15.38; O -2.95 1.79 15.48; O -5.06 3.41 15.54; H -6.08 5.69 16.44; H -8.41 3.89 16.65; Rh -5.92 0.57 17.42; Rh -7.30 5.05 17.42; Rh -7.88 2.36 17.51; Rh -3.21 1.53 17.52; Rh -4.68 5.95 17.55; Rh -5.26 3.27 17.56; Rh -2.67 4.17 17.58"}}, "polarised_downwards": {"outcome": "It stays polar, with 101% of the bulk's polarisation across its middle.", "between_the_outermost_cation_planes_A": 14.73, "barriers_at_the_bottom_and_top_eV": {"HSE06's edges on r²SCAN+rVV10's line-up": {"for_electrons": [2.62, 2.59], "for_holes": [3.12, 3.15]}, "r²SCAN+rVV10": {"for_electrons": [2.19, 2.17], "for_holes": [2.39, 2.41]}, "PBEsol": {"for_electrons": [1.91, 1.88], "for_holes": [2.11, 2.13]}, "LDA": {"for_electrons": [1.85, 1.83], "for_holes": [2.11, 2.13]}, "RPBE": {"for_electrons": [1.97, 1.95], "for_holes": [2.15, 2.18]}, "TASK": {"for_electrons": [2.6, 2.58], "for_holes": [2.72, 2.73]}, "PBEsol_on_a_finer_k-mesh": {"for_electrons": [1.91, 1.89], "for_holes": [2.11, 2.12]}}, "upward_field_in_the_film_MV_per_cm": {"r²SCAN+rVV10": -0.2, "PBEsol": -0.2, "LDA": -0.1, "RPBE": -0.1, "TASK": -0.1}, "r²SCAN+rVV10_in_the_middle": {"upward_polarisation_of_its_structure_at_no_field_uC_per_cm2": -32.1, "upward_displacement_field_uC_per_cm2": -32.2, "strain_across_the_film_percent": 0.0}, "r²SCAN+rVV10_cation_planes_from_the_bottom": {"height_A": [0.0, 2.93, 5.88, 8.83, 11.78, 14.73], "cations'_offset_above_their_layer's_anions_A": [-0.22, -0.17, -0.17, -0.17, -0.17, -0.14], "that_offset_in_the_bulk_A": [-0.17, -0.17, -0.17, -0.17, -0.17, -0.17], "states_at_the_Fermi_level_per_eV_and_cation": [0.068, 0.0038, 0.00019, 0.00012, 0.0019, 0.034], "nearest_phase_of_each_layer": ["polar downwards, but distorted", "polar downwards", "polar downwards", "polar downwards", "polar downwards", "polar downwards"], "cations'_mean_Bader_charge_e": [2.54, 2.67, 2.67, 2.67, 2.67, 2.62]}, "r²SCAN+rVV10_interfaces": {"bottom": {"outermost_cations_to_the_electrode's_first_plane_A": 2.74, "that_plane's_buckling_A": 0.18, "outermost_non-metals'_heights_beyond_those_cations_A": {"O": [-0.25, 0.63, 0.73, 0.78]}, "contacts_from_the_film_to_the_electrode": [{"pair": "O–Rh", "per_nm2": 6.6, "shortest_and_mean_A": [2.01, 2.06]}, {"pair": "Zr–Rh", "per_nm2": 17.7, "shortest_and_mean_A": [2.87, 3.36]}, {"pair": "Hf–Rh", "per_nm2": 13.3, "shortest_and_mean_A": [2.9, 3.25]}], "Bader_charge_of_the_electrode's_nearer_half_e_per_nm2": -1.1, "outermost_non-metals'_mean_Bader_charges_e": {"O": -1.25}, "search": "PET-MAD relaxed 192 structures, and DFT tried 4. In J/m² over the chosen one they had 0.00, 0.06, 0.10, 0.11 in r²SCAN+rVV10, roughly, and 0.00, 0.01, 0.12, 0.16 on PET-MAD."}, "top": {"outermost_cations_to_the_electrode's_first_plane_A": 3.05, "that_plane's_buckling_A": 0.17, "outermost_non-metals'_heights_beyond_those_cations_A": {"H": [2.05, 2.26], "O": [0.55, 0.79, 0.9, 1.1]}, "contacts_from_the_film_to_the_electrode": [{"pair": "H–Rh", "per_nm2": 11.0, "shortest_and_mean_A": [1.64, 1.79]}, {"pair": "O–Rh", "per_nm2": 6.6, "shortest_and_mean_A": [1.99, 2.09]}, {"pair": "Hf–Rh", "per_nm2": 15.5, "shortest_and_mean_A": [3.07, 3.49]}, {"pair": "Zr–Rh", "per_nm2": 11.0, "shortest_and_mean_A": [3.23, 3.46]}], "Bader_charge_of_the_electrode's_nearer_half_e_per_nm2": 1.55, "outermost_non-metals'_mean_Bader_charges_e": {"H": -0.18, "O": -1.23}, "search": "PET-MAD relaxed 192 structures, and DFT tried 4. In J/m² over the chosen one they had 0.00, 0.06, 0.07, 0.07 in r²SCAN+rVV10, roughly, and 0.00, 0.03, 0.07, 0.07 on PET-MAD."}}, "r²SCAN+rVV10_structure": {"formula": "O48Hf12Zr12H2Rh35", "cell_A": [[-3.486, 6.227, 0.0], [-7.27, 0.0, 0.0], [1.652, -2.503, 29.179]], "only_these_atoms_are_printed": "those from 0.7 Å inside the outermost cations' planes to 3.7 Å outside", "atoms_x_y_z_A": "Rh -8.14 2.15 -2.81; Rh -6.08 0.38 -2.80; Rh -5.49 3.02 -2.78; Rh -2.88 3.91 -2.75; Rh -7.57 4.83 -2.74; Rh -3.45 1.29 -2.69; Rh -4.88 5.76 -2.64; O -5.70 2.85 -0.78; O -7.80 4.54 -0.73; O -4.23 6.12 -0.63; Zr -9.69 4.95 -0.07; Hf -5.87 4.86 -0.06; Zr -7.52 1.97 -0.02; Hf -4.03 1.97 0.15; O -2.14 2.71 0.25; O -5.74 0.74 0.57; O -7.32 4.24 14.20; Hf -1.81 3.00 14.58; Zr -5.58 3.06 14.71; Zr -3.37 0.04 14.73; Hf -7.21 0.04 14.88; O -5.26 0.95 14.98; O -5.12 5.09 15.27; O -7.44 2.04 15.51; O -9.70 4.61 15.63; O -2.88 1.74 15.82; H -8.05 5.66 16.77; H -6.36 3.77 16.98; Rh -7.46 2.49 17.66; Rh -9.54 4.36 17.71; Rh -5.42 0.79 17.76; Rh -2.79 1.69 17.81; Rh -4.81 3.45 17.82; Rh -6.85 5.27 17.83; Rh -4.27 6.10 17.83"}}, "run_times": ["r²SCAN+rVV10 relaxation of the film's bulk crystal in VASP (12 atoms): 830 s on 32 vCPUs (AMD EPYC).", "r²SCAN+rVV10, PBEsol, LDA, RPBE, TASK band edges of the film's bulk crystal in VASP (12 atoms): 117 s on 32 vCPUs (AMD EPYC).", "HSE06 band edges of the film's bulk crystal in VASP (12 atoms): 3,415 s on 32 vCPUs (AMD EPYC).", "r²SCAN+rVV10 Berry phases and PBEsol optical permittivity of the film's bulk crystal in VASP (12 atoms): 938 s on 32 vCPUs (AMD EPYC).", "r²SCAN+rVV10 relaxation of an electrode's bulk crystal in VASP (4 atoms): 387 s on 16 vCPUs (AMD EPYC).", "r²SCAN+rVV10 relaxation and single points of a molecule in VASP (2 atoms): 117 s on 16 vCPUs (AMD EPYC).", "search for an interface's structure with the learned potential PET-MAD, 4 runs (71 to 73 atoms): 302 to 603 s each on 32 vCPUs (AMD EPYC, Intel Xeon).", "first relaxation of a capacitor with the learned potential PET-MAD, 17 runs (83 to 109 atoms): 12 to 28 s each on 8 vCPUs (AMD EPYC, Intel Xeon).", "r²SCAN+rVV10 relaxation of a capacitor in VASP, with steps from PET-MAD, 17 runs (83 to 109 atoms): 942 to 2,603 s each on 32 vCPUs (AMD EPYC, Intel Xeon).", "r²SCAN+rVV10 single point of a capacitor in VASP, with Bader charges by critic2, 3 runs (107 to 109 atoms): 720 to 1,255 s each on 32 vCPUs (AMD EPYC, Intel Xeon).", "PBEsol, LDA, RPBE single points of a capacitor in VASP, 3 runs (107 to 109 atoms): 709 to 1,217 s each on 32 vCPUs (AMD EPYC, Intel Xeon).", "PBEsol single point of a capacitor in VASP, 3 runs (107 to 109 atoms): 571 to 979 s each on 32 vCPUs (AMD EPYC, Intel Xeon).", "r²SCAN+rVV10 single point of a capacitor with spin in VASP, 3 runs (107 to 109 atoms): 2,359 to 3,001 s each on 32 vCPUs (AMD EPYC, Intel Xeon).", "TASK single point of a capacitor in VASP, 3 runs (107 to 109 atoms): 729 to 1,149 s each on 32 vCPUs (AMD EPYC, Intel Xeon).", "r²SCAN+rVV10 band edges and Berry phase of a crystal that repeats the film's middle in VASP, 3 runs (12 atoms): 85 to 97 s each on 32 vCPUs (AMD EPYC, Intel Xeon)."]}